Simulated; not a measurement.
{"material": "amorphous SiO₂/largely crystalline HfO₂ with an oxide layer of 50% Tb and 50% Zr", "family": "dipole layers between amorphous silica and largely crystalline hafnia", "design": {"dopant": "Zr", "codopant": "Tb", "share": 50}, "added_cations_1e14_per_cm2": {"Tb": 3.63, "Zr": 3.63}, "method": "Learned potentials made this structure. NEP89 quenched the two films, and PET-MAD relaxed them, and then, with every mass set to 25 u, melted the middle of the stack at 5000 K, held it at 3200 K for 4.5 ps, cooled it to 1400 K in 9 ps and then to 100 K, and relaxed it. r²SCAN in our DFT code at 500 eV (PAW, Γ point, dipole correction) then relaxed it for up to 12 steps, towards 0.12 eV/Å. Atoms tagged 0 stayed where the potentials put them, and those tagged 2 moved as one body. The undoped stacks' and crystalline oxides' values were calculated beforehand in our DFT code, with the same PAW files. A threshold shift is the vacuum step of a blank, which is the same stack with a layer of HfO₂, less this stack's. The learned potential is poor for open 4f shells, so it melted Y in place of Tb, and only the DFT relaxation tells the two apart. There Tb is trivalent, with its 4f electrons held in the core, so their levels are left out of the gap.", "check_against_measurements": "This method missed its check: for six elements, differences between mean shifts were 0.32 V off, where 0.25 was allowed and predicting no change gives 0.44. That supports a large change's direction, and not its size. The other quantities are unchecked. No measured shift was compared for Tb. No measured shift was compared for Zr.", "limits": "There is no silicon channel, gate metal or fixed charge, and the layer was put at the interface by hand. The potentials have no explicit long-range electrostatics. PET-MAD's energies favour large dipoles more than r²SCAN's do, so it probably exaggerates differences between layers. The slab's free faces can set its gap. The melt's height is fixed by an assumed volume for each oxide, which the added thickness mostly repeats.", "note": "This is one small glass. Its step scatters from glass to glass by 0.6 to 1.2 V, depending on the layer, so only the mean of many is a prediction. A state's shares are as our DFT code divides it among the atoms, and another division would give other shares.", "caution": "Some of these results are doubtful; see the notes after them.", "zero_of_the_shifts": "The blank only adds HfO₂ to HfO₂, which should shift nothing, yet its vacuum step lies 0.26 ± 0.05 V from that of the stack with no layer, for an unknown cause. So the zero of these shifts is unsure by about that much, and those from the blank were mostly more negative than the measured ones.", "threshold_shift_of_all_cells_V": {"mean": -0.348, "standard_error": 0.06, "cells": 125, "mean_from_the_stack_with_no_layer": -0.085}, "r2SCAN": {"vacuum_step_hafnia_less_silica_eV": -1.047, "slab_gap_eV": 4.42, "highest_filled_state_shares": {"O": 0.94, "Si": 0.0, "Hf": 0.04, "Zr": 0.01, "Tb": 0.01}, "lowest_empty_state_shares": {"O": 0.45, "Si": 0.01, "Hf": 0.35, "Zr": 0.16, "Tb": 0.03}, "threshold_shift_V": 0.049, "largest_force_left_eV_per_angstrom": 0.338, "dopants": {"Tb": {"effective_coordination_number": 5.8, "oxygen_bond_angstrom": 2.29, "share_of_its_oxygens_on_Si": 0.24, "share_of_its_oxygens_on_Hf": 0.71}, "Zr": {"effective_coordination_number": 4.71, "oxygen_bond_angstrom": 2.049, "share_of_its_oxygens_on_Si": 0.26, "share_of_its_oxygens_on_Hf": 0.68}}, "Si_O_Si_bridges": 44, "oxygens_on_one_Si": 8, "O_O_bonds": 0}, "structure_from_the_learned_potentials": {"cell_angstrom": [10.5, 10.5, 29.0], "elements": "O O Si Si Si Si O Si O O O Si O O O O O O O O Si Si Si Si O O O O O O O Si O O O O O O Si O Si O O O Si Si Si Si O O Si Si Si O O O Si O O O O O O Si Si Si O O O O O O Hf O O O Hf O Hf O O Hf Hf O Hf O O O O Hf O Hf Hf O O O O O O O O O O O O O O O O Hf O O Hf Hf O Hf O O O O Hf Hf Hf O Hf Hf Hf Hf O O O O O O Hf O O O O Hf Hf O O Hf Zr O O Tb O Zr O O Zr Zr Tb O Tb O O Tb O O O O O O", "tags": "0100001111100111010100100100001000100110110110111110111110110001001100001121112222212221222111221122212121111112122221121212122112112221121121211111111111111111111111", "positions_angstrom": [[1.488, 1.186, 6.812], [3.661, 1.054, 10.182], [5.208, 3.607, 6.156], [2.001, 6.512, 8.377], [0.108, 1.765, 7.507], [2.524, 10.424, 6.586], [0.25, 3.708, 10.977], [8.141, 0.69, 11.67], [5.75, 3.824, 12.184], [3.426, 0.465, 12.834], [6.886, 1.698, 11.482], [10.142, 4.735, 7.807], [2.964, 9.984, 8.105], [7.402, 7.676, 10.029], [2.105, 9.597, 10.817], [8.478, 0.297, 13.176], [0.076, 7.246, 5.013], [4.73, 7.749, 14.251], [6.92, 10.474, 6.025], [4.212, 5.636, 12.844], [5.449, 0.636, 6.359], [6.545, 5.991, 6.298], [4.324, 4.526, 11.662], [3.738, 6.014, 6.021], [5.057, 3.62, 7.773], [6.675, 3.707, 9.657], [7.717, 6.801, 5.542], [5.443, 2.107, 5.68], [2.614, 6.814, 5.189], [1.752, 9.341, 5.655], [2.187, 7.137, 9.856], [5.653, 4.68, 8.836], [9.348, 0.839, 6.998], [1.266, 7.563, 7.381], [5.323, 9.436, 9.61], [9.539, 5.99, 6.986], [3.376, 6.123, 7.606], [0.612, 7.658, 11.936], [9.402, 4.557, 10.646], [9.103, 8.836, 6.128], [1.99, 8.031, 11.199], [0.482, 1.788, 9.078], [10.342, 3.314, 7.026], [9.424, 1.391, 11.015], [6.886, 3.261, 11.179], [9.23, 7.217, 5.942], [2.719, 0.479, 11.405], [3.518, 6.881, 13.579], [4.622, 5.068, 10.095], [9.165, 4.391, 9.052], [0.291, 2.109, 10.649], [4.172, 0.146, 8.984], [10.244, 7.918, 13.284], [6.853, 6.429, 12.21], [9.297, 6.124, 10.958], [8.701, 8.003, 12.651], [8.059, 7.089, 11.388], [7.96, 9.428, 8.222], [1.45, 1.491, 11.593], [7.698, 9.965, 10.764], [6.523, 4.466, 5.73], [3.907, 4.44, 5.594], [3.986, 0.092, 5.839], [6.972, 9.186, 9.558], [1.427, 7.761, 5.765], [8.323, 10.082, 6.796], [8.302, 3.881, 11.626], [3.142, 3.513, 11.903], [5.176, 6.732, 5.831], [1.083, 5.178, 8.417], [6.45, 5.825, 7.949], [5.37, 0.556, 7.978], [7.482, 1.903, 19.972], [1.139, 4.06, 14.976], [7.552, 4.31, 22.165], [2.166, 8.15, 19.84], [5.832, 10.018, 18.468], [9.745, 8.171, 19.292], [7.553, 8.091, 23.544], [0.558, 6.844, 21.962], [4.053, 4.316, 22.174], [5.803, 5.427, 22.448], [4.051, 8.094, 23.549], [9.256, 0.413, 20.283], [5.803, 0.183, 22.456], [0.553, 4.315, 22.174], [9.302, 1.545, 23.936], [5.794, 3.04, 19.852], [2.302, 1.55, 23.944], [4.052, 2.846, 23.568], [5.803, 1.547, 23.934], [0.672, 6.816, 19.819], [3.741, 2.086, 19.889], [9.189, 3.001, 19.846], [2.303, 9.242, 23.981], [2.303, 3.995, 23.987], [4.134, 3.087, 14.982], [6.913, 9.044, 14.814], [9.299, 3.99, 23.986], [0.556, 9.569, 22.164], [4.045, 1.597, 21.981], [5.73, 5.893, 20.266], [2.301, 6.8, 23.927], [5.884, 0.419, 20.311], [7.551, 1.592, 21.979], [1.839, 8.878, 16.909], [6.743, 5.593, 15.099], [6.078, 3.134, 16.79], [3.007, 0.606, 15.611], [9.532, 4.507, 18.386], [4.293, 5.88, 18.089], [4.041, 6.845, 21.963], [7.752, 0.373, 14.984], [0.555, 8.092, 23.549], [5.805, 9.238, 23.976], [2.303, 0.188, 22.462], [7.553, 9.565, 22.158], [6.055, 1.211, 14.338], [3.892, 3.156, 18.113], [4.051, 9.569, 22.164], [0.465, 1.768, 19.761], [0.552, 2.845, 23.568], [2.481, 9.673, 18.639], [9.304, 6.795, 23.916], [9.145, 9.892, 18.429], [9.303, 5.426, 22.448], [2.302, 5.432, 22.453], [3.929, 6.822, 19.771], [7.352, 8.717, 18.499], [5.806, 3.992, 23.986], [7.601, 0.818, 18.31], [1.996, 2.96, 19.954], [5.801, 6.798, 23.914], [0.554, 1.597, 21.981], [7.553, 2.843, 23.564], [9.49, 5.637, 20.237], [0.636, 0.214, 18.37], [9.301, 9.236, 23.974], [9.391, 10.229, 16.361], [4.391, 1.918, 16.608], [9.304, 0.182, 22.457], [3.9, 0.679, 18.387], [7.551, 6.839, 21.96], [10.121, 2.881, 15.789], [6.729, 7.164, 14.078], [3.108, 7.834, 12.33], [10.112, 6.758, 14.417], [4.681, 10.029, 14.519], [2.293, 0.46, 20.343], [0.925, 10.17, 15.671], [7.621, 5.136, 18.361], [10.466, 2.728, 17.755], [0.793, 5.846, 15.742], [5.61, 4.436, 18.291], [2.476, 2.517, 13.763], [9.545, 4.761, 16.328], [6.348, 3.492, 14.627], [2.393, 6.557, 14.669], [8.32, 2.388, 15.159], [7.695, 6.918, 19.712], [0.401, 9.185, 14.043], [5.598, 0.157, 16.589], [0.667, 1.492, 14.803], [4.425, 8.633, 18.87], [0.584, 5.877, 17.988], [2.337, 5.673, 20.348]]}, "structure_after_r2SCAN": {"cell_angstrom": [10.5, 10.5, 29.0], "elements": "O O Si Si Si Si O Si O O O Si O O O O O O O O Si Si Si Si O O O O O O O Si O O O O O O Si O Si O O O Si Si Si Si O O Si Si Si O O O Si O O O O O O Si Si Si O O O O O O Hf O O O Hf O Hf O O Hf Hf O Hf O O O O Hf O Hf Hf O O O O O O O O O O O O O O O O Hf O O Hf Hf O Hf O O O O Hf Hf Hf O Hf Hf Hf Hf O O O O O O Hf O O O O Hf Hf O O Hf Zr O O Tb O Zr O O Zr Zr Tb O Tb O O Tb O O O O O O", "tags": "0100001111100111010100100100001000100110110110111110111110110001001100001121112222212221222111221122212121111112122221121212122112112221121121211111111111111111111111", "positions_angstrom": [[1.488, 1.186, 6.812], [3.653, 1.16, 10.089], [5.208, 3.607, 6.156], [2.001, 6.512, 8.377], [0.108, 1.765, 7.507], [2.524, 10.424, 6.586], [0.192, 3.811, 10.983], [8.099, 0.788, 11.677], [5.68, 3.93, 12.034], [3.458, 0.647, 12.693], [6.832, 1.769, 11.429], [10.142, 4.735, 7.807], [2.964, 9.984, 8.105], [7.28, 7.739, 10.249], [2.038, 9.746, 10.729], [8.3, 0.478, 13.215], [0.076, 7.246, 5.013], [4.865, 8.076, 14.095], [6.92, 10.474, 6.025], [4.435, 5.893, 12.748], [5.449, 0.636, 6.359], [6.545, 5.991, 6.298], [4.333, 4.777, 11.562], [3.738, 6.014, 6.021], [5.057, 3.62, 7.773], [6.686, 3.701, 9.593], [7.717, 6.801, 5.542], [5.443, 2.107, 5.68], [2.614, 6.814, 5.189], [1.752, 9.341, 5.655], [2.209, 7.206, 9.813], [5.653, 4.68, 8.836], [9.348, 0.839, 6.998], [1.266, 7.563, 7.381], [5.301, 9.471, 9.646], [9.539, 5.99, 6.986], [3.376, 6.123, 7.606], [0.806, 7.729, 11.971], [9.359, 4.674, 10.657], [9.103, 8.836, 6.128], [2.078, 8.171, 11.106], [0.414, 1.826, 9.087], [10.342, 3.314, 7.026], [9.421, 1.498, 11.113], [6.856, 3.312, 11.12], [9.23, 7.217, 5.942], [2.692, 0.618, 11.307], [3.7, 7.177, 13.387], [4.684, 5.256, 10.018], [9.146, 4.478, 9.063], [0.25, 2.22, 10.644], [4.172, 0.146, 8.984], [10.372, 8.337, 13.153], [7.218, 6.574, 12.7], [9.304, 6.234, 11.013], [8.914, 8.434, 12.401], [8.149, 7.259, 11.543], [7.96, 9.428, 8.222], [1.487, 1.681, 11.524], [7.716, 10.114, 10.681], [6.523, 4.466, 5.73], [3.907, 4.44, 5.594], [3.986, 0.092, 5.839], [6.961, 9.224, 9.588], [1.427, 7.761, 5.765], [8.323, 10.082, 6.796], [8.223, 4.008, 11.62], [3.033, 3.926, 11.73], [5.176, 6.732, 5.831], [1.083, 5.178, 8.417], [6.45, 5.825, 7.949], [5.37, 0.556, 7.978], [7.568, 2.59, 19.567], [1.168, 4.487, 14.656], [7.682, 4.974, 21.77], [2.273, 8.762, 19.422], [5.977, 10.609, 18.212], [9.876, 8.729, 18.893], [7.683, 8.755, 23.149], [0.687, 7.508, 21.568], [4.182, 4.98, 21.78], [5.933, 6.09, 22.053], [4.181, 8.758, 23.155], [9.426, 1.016, 19.901], [5.933, 0.846, 22.062], [0.682, 4.979, 21.779], [9.432, 2.209, 23.542], [5.929, 3.712, 19.354], [2.431, 2.214, 23.549], [4.182, 3.51, 23.173], [5.933, 2.211, 23.539], [0.81, 7.407, 19.442], [3.887, 2.807, 19.472], [9.332, 3.592, 19.525], [2.433, 9.906, 23.586], [2.432, 4.658, 23.592], [4.205, 3.703, 14.705], [6.944, 9.415, 14.888], [9.429, 4.654, 23.591], [0.685, 10.233, 21.769], [4.175, 2.26, 21.586], [5.841, 6.535, 19.871], [2.431, 7.463, 23.533], [6.045, 1.098, 19.968], [7.681, 2.256, 21.584], [2.157, 9.457, 16.504], [6.413, 6.01, 15.554], [6.268, 3.481, 16.455], [3.081, 1.212, 15.333], [9.655, 5.047, 18.071], [4.378, 6.536, 17.654], [4.17, 7.509, 21.569], [7.616, 0.889, 15.014], [0.684, 8.756, 23.154], [5.934, 9.902, 23.581], [2.432, 0.852, 22.067], [7.682, 10.229, 21.763], [5.948, 1.704, 14.194], [4.019, 3.815, 17.662], [4.181, 10.233, 21.769], [0.622, 2.339, 19.364], [0.682, 3.509, 23.174], [2.654, 10.29, 18.268], [9.434, 7.459, 23.521], [9.267, 10.461, 18.131], [9.432, 6.09, 22.053], [2.432, 6.096, 22.058], [4.063, 7.416, 19.366], [7.482, 9.31, 18.158], [5.936, 4.656, 23.592], [7.727, 1.422, 17.928], [2.103, 3.603, 19.502], [5.931, 7.462, 23.52], [0.684, 2.261, 21.587], [7.682, 3.507, 23.17], [9.627, 6.239, 19.867], [0.786, 0.744, 17.923], [9.431, 9.899, 23.579], [9.446, 10.686, 16.084], [4.52, 2.453, 16.249], [9.434, 0.846, 22.062], [4.081, 1.318, 18.071], [7.681, 7.502, 21.565], [10.141, 3.36, 15.459], [6.802, 7.528, 14.433], [3.347, 8.065, 12.08], [10.124, 7.331, 14.405], [4.659, 10.377, 14.38], [2.396, 1.113, 19.937], [0.955, 10.661, 15.438], [7.764, 5.669, 18.04], [10.543, 3.23, 17.411], [0.918, 6.273, 15.496], [5.755, 5.113, 17.627], [2.525, 2.876, 13.597], [9.595, 5.24, 16.015], [6.405, 4.029, 14.322], [2.511, 6.934, 14.423], [8.347, 2.839, 14.812], [7.806, 7.488, 19.336], [0.56, 9.66, 13.757], [5.718, 0.618, 16.318], [0.681, 1.929, 14.538], [4.566, 9.252, 18.569], [0.722, 6.393, 17.631], [2.471, 6.288, 19.959]]}, "notes_on_the_results": {"known_limit": "Where our DFT code holds a lanthanide's 4f shell in the core, it uses pslibrary's PAW files with an added f projector. That projector was set by agreement with VASP, so a repeat in VASP isn't wholly independent. "}, "run_times": ["melt and quench of 2 cells with the learned potential PET-MAD, 64 runs (166 atoms): 2,493 to 5,575 s each on 4 vCPUs (AMD EPYC, Intel Xeon).", "r²SCAN relaxation in our DFT code, 127 runs (166 atoms): 112 to 939 s each on 16 vCPUs (AMD EPYC, Intel Xeon).", "HSE06 single point in our DFT code, 4 runs (166 atoms): 434 to 899 s each on 16 vCPUs (AMD EPYC, Intel Xeon)."]}